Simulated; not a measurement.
{"formula": "BiAl2S4", "space_group": "P4/nnc", "property": "point defect", "of": {"defect": "interstitial H"}, "method": {"name": "r²SCAN supercell at one k-point, searched from several starting structures in PBEsol, corrected for its size, and set against HSE06's band edges", "program": "VASP 6.6.1, with our DFT code for the band edges and the permittivity, and pydefect 0.10.1 for the correction", "known_error": "Hydrogen's levels were 0.07 eV from measured ones on average in eight semiconductors, though in wide gaps it came out deep where a shallow state is also seen; formation energies were 0.5 eV off for Schottky and Frenkel pairs, nearly all in halides, and a like calculation of neutral oxygen vacancies was 0.8 eV off."}, "notes": ["Charges from +1 to −1 were calculated, in a supercell of 56 atoms whose images lie 10.8 Å apart. There, at one mean-value k-point, away from Γ, VASP relaxed twelve defect structures with PBEsol, and then, with r²SCAN, the best at each charge that the defect held. A relaxation stops, often at its first step in the second functional, once it is predicted to gain under 4 meV more in the first or 8 meV in the second, and that gain is counted. One that runs out of steps may have up to 50 meV left. The size correction (after Kumagai and Oba) uses a static permittivity of 7.6 to 15.8 by axis.", "Only its likeliest places were calculated, so a lower one may have been missed. Only the nearest neighbours are listed, so longer bonds may be left out. In such a compound of Bi, HSE06's gap may be too wide as well as too narrow, and the levels' depths err with it. The edges' error also passes into the formation energies of charged states, and of those with a shallow or localised carrier.", "The remaining notes are on the crystal's structure and ground state.", "Without spin–orbit coupling, the gap in r²SCAN of a compound of Pb, Bi or Po can be far wider than the real one, as it is in PbTe and Bi₂Te₃.", "With spin–orbit coupling a gap in r²SCAN is usually too narrow, so it needn't be nearer the real one than the gap without."], "values": {"host_band_gap_eV": 3.38, "stable_charges": [1, -1], "transition_levels": [{"charges": "+1/-1", "above_valence_band_eV": 2.22, "below_conduction_band_eV": 1.15}], "formation_energy_with_fermi_level_at_valence_band_top_eV": {"+1": -0.11, "0": 2.24, "-1": 4.33}, "formation_energy_with_fermi_level_in_mid_gap_eV": 1.58, "growth_for_these_energies": {"favours_the_defect": "most", "chemical_potentials_from_elements_at_0_K_eV": {"H": -0.71}, "in_equilibrium_with": ["H₂ gas at 1000 K and 1 bar"]}, "capture_of_a_carrier": {"charge_before": -1, "captures": "hole", "zero_phonon_line_eV": 2.1, "relaxation_energy_eV": 1.67, "mean_phonon_energy_meV": null, "huang_rhys_factor": null, "classical_barrier_to_nonradiative_capture_eV": null, "emission_peak_if_radiative_eV": null, "emission_width_at_300_K_eV": null}}, "structure": {"origin_choice": 2, "cell": {"a": 7.621, "c": 11.944}, "sites": [["Bi", "4e", 0.25, 0.25, 0.1188], ["Al", "4c", 0.25, 0.75, 0.75], ["Al", "4d", 0.25, 0.75, 0], ["S", "16k", 0.0895, 0.5944, 0.6251]], "relaxed_in": "r²SCAN", "starting_structure": "a calculated one from the Materials Project"}, "ground_state": {"method": "r²SCAN", "program": "our DFT code", "energy_above_hull_meV_per_atom": 0, "magnetic_order": "none"}, "notes_on_the_results": {"notes": ["Aligned by the mean electrostatic potential, HSE06's valence-band top lies 0.30 eV below r²SCAN's, and its conduction-band bottom 0.11 eV above r²SCAN's, whose gap is 2.97 eV with the supercell's settings. These values leave out spin–orbit coupling, which narrows the ground state's gap by 0.96 eV. Unless it is said below, a deep level stays put while those edges move, so its depth changes by that edge's shift.", "The level (+1/−1) takes more than one electron at once (negative U), and there the charge 0 lies 0.12 eV higher.", "At a charge of +1, it has 1 S at 1.33 Å. At a charge of −1, it has 1 Al at 1.79 Å and 1 Bi at 1.94 Å.", "At a charge of −1 the defect can capture a hole from the valence-band top, which frees 2.10 eV. The atoms then rearrange, by 11.8 amu^½ Å in mass-weighted distance, and give 1.67 eV to phonons, so the emission peaks at 0.43 eV. Of that relaxation, 0.15 eV is the correction for the cell's size, mostly for the ions' polarisation beyond it. The motion and its forces are only those within the cell. An atom moves by 1.5 Å or more, so that distance is too long if a like site lies nearer. By the forces that set off that motion, the phonons' mean energy is 17 meV, and so the Huang–Rhys factor is 101. That makes the band 0.39 eV wide at half its height in the cold, and 0.70 eV at 300 K. The two states' parabolas cross 0.03 eV up, which is the classical barrier to capture without light. Any error in HSE06's gap passes into these energies. This capture is at the level (0/−1), 2.10 eV above the valence-band top and 1.28 eV below the conduction-band bottom. That isn't among the levels above, since the state at a charge of 0 misses being stable by 0.12 eV where it comes nearest. In that state, with one unpaired electron and 71% of the atoms' spin on one Bi, it has 1 S at 1.37 Å. One pair of parabolas doesn't describe so long a move, so the phonons' energy, the Huang–Rhys factor and the barrier can't be trusted. By these energies so much of what the capture frees goes to phonons that it would hardly give light, so its peak and width are only for information. The hole is taken from its band's edge, though by this method it first traps itself in this crystal, by 0.30 eV, which would lower the zero-phonon line by as much. In our tests in GaN, this method's emission peaks were 0.15 to 0.9 eV too low.", "H₂ is taken as no richer than at 1000 K and 1 bar, and all else is at 0 K. Steam and hydrogen's other gaseous compounds are counted only as solids at 0 K, so in a crystal that hydrogen reduces easily the true formation energy is higher. With the Fermi level less than 0.11 eV above the valence-band top its energy is below zero, so it would form until it had pushed the Fermi level back."]}, "run_times": {"this_property": ["Our DFT code, r²SCAN single point (28 atoms, 18 k-points): 14 s on 4 vCPUs (AMD EPYC).", "Our DFT code, HSE06 single point with band energies (28 atoms, 18 k-points, bands at 4 k-points): 2.2 min on 32 vCPUs (AMD EPYC).", "Our DFT code, r²SCAN single point with band energies (28 atoms, 32 k-points, bands at 4 k-points): 23 s on 4 vCPUs (AMD EPYC).", "Our DFT code, r²SCAN DFPT Γ-point phonons, permittivity and Born charges with their ground state (28 atoms, 18 k-points, further k-points of its own for the field's response): 62 s on 16 vCPUs (AMD EPYC).", "pydefect, finite-size charge corrections, 13 runs: 2 to 3 s each on 4 vCPUs, summing to 28 s.", "Its runs, timed or not, include those on the perfect crystal, and any on an element, but not those behind its hull of competing phases."]}}